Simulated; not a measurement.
{"formula": "AgMgVO4", "space_group": "I-4", "property": "orbital make-up of the electronic states", "method": {"name": "r²SCAN, with Löwdin's projections of the states", "program": "our DFT code", "known_error": "In our tests on 61 crystals, our DFT code and VASP agreed within 0.05 eV on a centre and 1 point on a share nine times in ten, but another choice of orbitals often changes a share by 10 to 60% of itself, and typically moves a centre by 0.1 eV, or by 0.3 for an early metal's d and 0.7 for a metal's p."}, "notes": ["Our DFT code projects the states on free atoms' orbitals, made orthogonal by Löwdin's method, and our own script averages over energy, so counts and shares are approximate.", "A shell's centre is the mean energy of the middle 80% of its filled states, over all its element's atoms, and its marks are the means around their 10% and 90% points. Its count includes its share of the bonds, so a formally empty shell has one too.", "What a shell has below the lowest energy that is counted, as in the 2s bands of N, O and F, is left out, so its count can be short.", "Energies are from the valence-band top, and states are counted down to −12 eV. A shell may have gaps between its marks, so its centre is a mean and needn't be a level. Weight in a distant band can pull a mark far out, and the centre too.", "The shares of the highest filled and the lowest empty state are means over any states that are degenerate with them. Those within 0.3 eV can differ, since a flatter band nearby can outweigh that state.", "The rest of the states lies in shells that aren't named, such as most elements' outer s, or in no orbital, as between the atoms. Most metals' empty p shells aren't projected on, so their neighbours' counts and shares take in part of that weight.", "The remaining notes are on the crystal's structure and ground state.", "r²SCAN puts Cu's and Ag's filled d levels too high, so such a compound's gap is typically 0.8 to 1.5 eV too narrow, and can close."], "caution": "The crystal's structure or ground state is in some doubt; see the notes after the results.", "values": {"filled_shells": {"Ag 4d": {"electrons_per_atom": 9.9, "centre_eV": -1.33, "lower_mark_eV": -3.3, "upper_mark_eV": -0.3}, "V 3d": {"electrons_per_atom": 3.0, "centre_eV": -3.92, "lower_mark_eV": -4.6, "upper_mark_eV": -2.0}, "O 2p": {"electrons_per_atom": 5.0, "centre_eV": -2.94, "lower_mark_eV": -4.4, "upper_mark_eV": -0.9}}, "shares_within_0.3_eV_of_the_valence_band_top_percent": {"Ag 4d": 55, "O 2p": 40, "V 3d": 3, "the rest": 2}, "shares_within_0.3_eV_of_the_conduction_band_bottom_percent": {"V 3d": 66, "O 2p": 18, "Ag 4d": 1, "the rest": 15}, "shares_of_the_highest_filled_state_percent": {"Ag 4d": 55, "O 2p": 40, "V 3d": 3, "the rest": 2}, "shares_of_the_lowest_empty_state_percent": {"V 3d": 72, "O 2p": 14, "the rest": 14}}, "structure": {"cell": {"a": 5.138, "c": 8.189}, "sites": [["Ag", "2a", 0, 0, 0], ["Mg", "2b", 0, 0, 0.5], ["V", "2c", 0, 0.5, 0.25], ["O", "8g", 0.157, 0.2772, 0.3706]], "relaxed_in": "r²SCAN", "starting_structure": "a calculated one from the Alexandria database"}, "ground_state": {"method": "r²SCAN", "program": "our DFT code", "energy_above_hull_meV_per_atom": 62, "magnetic_order": "none"}, "notes_on_the_results": {"notes": ["The remaining notes are on the crystal's structure and ground state.", "Another structure of this formula, one from the Materials Project in space group Pnma, lies 51 meV per atom below the crystal."]}, "run_times": {"this_property": ["Our DFT code, r²SCAN single point with density of states (7 atoms, 6×6×6 k-mesh, 14×14×14 k-mesh for the density of states): 14 s on 16 vCPUs (AMD EPYC)."]}}